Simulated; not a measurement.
{"formula": "CuV4O11", "space_group": "Cm", "property": "dielectric response", "method": {"name": "r²SCAN finite displacements for the vibrations and the Born charges, by forces and Berry phases, and HSE06 perturbation theory for the electronic permittivity, at 0 K, in its magnetic order", "program": "dft", "known_error": "In our tests of this method on magnetic insulators in which HSE06 gave a value, most of them with a U, the electronic permittivity was typically 5% from the measured one (12 crystals, whose mean errors reached 10%), and the static one typically 7% (15, many measured at room temperature, whose mean errors reached 21%)."}, "notes": ["Perturbation theory here doesn't take r²SCAN with spin, so the electronic permittivity is HSE06's, on the same structure.", "The indices and the reflectance, at normal incidence, hold well below the gap and above the vibrations, and the polarisability is by Clausius and Mossotti's relation. A single permittivity is a mean over directions, and the single index and the reflectance follow from the mean electronic permittivity. The principal indices are listed lowest first, and the birefringence is their spread.", "Tensors have x along a and y in the plane of a and b, and a Born tensor is that of the atom at its site's listed position, with a row for each direction of the field. An element's sites are numbered in the structure's order.", "The listed frequencies are harmonic, at Γ and transverse, with each degenerate set given once, and a negative one is imaginary. Stability away from Γ wasn't calculated.", "The remaining notes are on the crystal's structure and ground state.", "r²SCAN can choose the wrong magnetic order, or give one to a crystal that really has none."], "caution": "Some of these results are doubtful; see the notes after them.", "values": {"static_permittivity": null, "electronic_permittivity": 5.34, "ionic_permittivity": null, "refractive_index": 2.31, "principal_refractive_indices": [2.121, 2.38, 2.419], "birefringence": 0.297, "reflectance_below_the_gap": 0.157, "electronic_polarisability_Å3_per_formula_unit": 25.9, "static_permittivity_tensor": null, "electronic_permittivity_tensor": [[5.67, 0, -0.01], [0, 5.85, 0], [-0.01, 0, 4.5]], "born_charges_e": [{"site": "Cu", "mean": 2.67, "tensor": [[2.68, 0, 0.21], [0, 2.1, 0], [-0.64, 0, 3.22]]}, {"site": "V1", "mean": 5.64, "tensor": [[5.85, 0, 0.33], [0, 6.2, 0], [-0.11, 0, 4.86]]}, {"site": "V2", "mean": 4.84, "tensor": [[5.11, 0, -0.17], [0, 6.07, 0], [1.26, 0, 3.33]]}, {"site": "V3", "mean": 5.91, "tensor": [[6.48, 0, -1.29], [0, 7.43, 0], [0.85, 0, 3.8]]}, {"site": "V4", "mean": 7.07, "tensor": [[7.51, 0, 0.84], [0, 9.17, 0], [-0.04, 0, 4.55]]}, {"site": "O1", "mean": -2.27, "tensor": [[-3.57, 0, -2.3], [0, -1.3, 0], [-1.79, 0, -1.96]]}, {"site": "O2", "mean": -1.78, "tensor": [[-1.55, 0, 1.39], [0, -0.56, 0], [1.42, 0, -3.22]]}, {"site": "O3", "mean": -3.13, "tensor": [[-1.59, 0, 0.39], [0, -6.23, 0], [0.09, 0, -1.56]]}, {"site": "O4", "mean": -1.75, "tensor": [[-3.63, 0, 0.75], [0, -0.88, 0], [0, 0, -0.75]]}, {"site": "O5", "mean": -3.29, "tensor": [[-1.33, 0, 0], [0, -7.27, 0], [0.13, 0, -1.27]]}, {"site": "O6", "mean": -2.07, "tensor": [[-2.44, 0, -1.63], [0, -1.56, 0], [-1.66, 0, -2.21]]}, {"site": "O7", "mean": -1.83, "tensor": [[-2.35, 0, -1.7], [0, -0.88, 0], [-1.49, 0, -2.26]]}, {"site": "O8", "mean": -2.67, "tensor": [[-1.71, 0, 0.93], [0, -5.05, 0], [0.56, 0, -1.27]]}, {"site": "O9", "mean": -2.63, "tensor": [[-5.86, 0, 0.41], [0, -1.3, 0], [-0.07, 0, -0.72]]}, {"site": "O10", "mean": -2.78, "tensor": [[-1.24, 0, 0.07], [0, -5.31, 0], [-0.06, 0, -1.8]]}, {"site": "O11", "mean": -1.91, "tensor": [[-2.35, 0, 1.76], [0, -0.63, 0], [1.54, 0, -2.76]]}], "infrared_active_frequencies_cm-1": [-81, 85, 98, 114, 118, 152, 159, 163, 174, 202, 218, 222, 231, 233, 247, 265, 271, 274, 293, 294, 298, 315, 315, 334, 352, 376, 390, 418, 451, 460, 470, 477, 505, 510, 532, 609, 653, 694, 714, 805, 856, 904, 930, 991, 1006], "permittivity_that_each_adds": null, "other_optical_frequencies_cm-1": [], "highest_polar_longitudinal_frequency_cm-1": 1044}, "structure": {"cell": {"a": 15.098, "b": 3.519, "c": 7.192, "beta": 105.97}, "sites": [["Cu", "2a", 0, 0, 0], ["V", "2a", 0.1112, 0, 0.667], ["V", "2a", 0.3372, 0, 0.6906], ["V", "2a", 0.6725, 0, 0.3565], ["V", "2a", 0.8771, 0, 0.3373], ["O", "2a", 0.0049, 0, 0.5219], ["O", "2a", 0.0957, 0, 0.8857], ["O", "2a", 0.1893, 0, 0.4347], ["O", "2a", 0.2622, 0, 0.8146], ["O", "2a", 0.3767, 0, 0.4111], ["O", "2a", 0.4421, 0, 0.8529], ["O", "2a", 0.5734, 0, 0.1948], ["O", "2a", 0.6391, 0, 0.6125], ["O", "2a", 0.7538, 0, 0.2234], ["O", "2a", 0.828, 0, 0.601], ["O", "2a", 0.9155, 0, 0.147]], "relaxed_in": "r²SCAN", "starting_structure": "a calculated one from the Materials Project"}, "ground_state": {"method": "r²SCAN", "program": "dft", "energy_above_hull_meV_per_atom": 33, "magnetic_order": "ferromagnetic", "kind_of_order_is_decided_in_this_method": false}, "notes_on_the_results": {"notes": ["The static permittivity is too unsure to count as a result. A vibration at Γ is imaginary, at 81i cm⁻¹, so in r²SCAN the crystal would distort, unless zero-point motion or heat holds it. The ions' response holds only at a minimum. Moving the atoms along the vibration at 81i cm⁻¹ would lower the space group to P1. From the electrons and the real vibrations alone, the static permittivity would be 43.0 along b, and from 11.2 to 35.2 in the plane of a and c, with a mean of 29.8.", "The lowest optical vibration's kinetic energy is 83% V and 17% O, and the highest one's 79% O and 21% V.", "By site, the lowest vibration's kinetic energy is 76% V4.", "Where the gap without exact exchange is narrow or closed, as it is here, HSE06's electronic permittivity can be far off.", "For comparison, the crystal was relaxed again and calculated wholly in PBEsol, with a U of 7 eV on Cu and 2.4 eV on V. Its volume there is 0.9% larger. That gives a mean electronic permittivity of 6.71 and no firm static one, with the lowest vibration at 55i cm⁻¹. That relaxation, and any run in PBEsol with phonons or Berry phases, count in this record's times, but not in its values.", "The remaining notes are on the crystal's structure and ground state.", "The magnetic order is undecided, since the lowest states are too close to rank with confidence.", "Without a U, the gap in r²SCAN of a compound with moments on an open d shell can be several times too narrow."]}, "run_times": {"this_property": ["r²SCAN finite-difference Γ-point phonons with their ground state (16 atoms, 135 k-points, spin-polarised): 39 min on 16 vCPUs (AMD EPYC).", "r²SCAN single point with Berry-phase polarisation, 65 runs (16 atoms, 726 k-points, spin-polarised): 2.9 to 9.8 min each on 16 vCPUs, summing to 5.4 h.", "HSE06 single point (16 atoms, 48 k-points, spin-polarised): 67 s on 16 vCPUs (AMD EPYC).", "HSE06 DFPT permittivity and Born charges with their ground state (16 atoms, 48 k-points, spin-polarised): 22 min on 32 vCPUs (AMD EPYC).", "PBEsol+U single point, 4 runs (16 atoms, spin-polarised): from 13 s (36 k-points, light settings) to 20 s (60 k-points) on 4 vCPUs (AMD EPYC), summing to 60 s.", "PBEsol+U single point (16 atoms, 225 k-points, spin-polarised): 22 s on 16 vCPUs (AMD EPYC).", "PBEsol+U search for the lowest filling of the orbitals, 2 runs (16 atoms, 15 k-points, spin-polarised, light settings): 11 to 26 s each on 4 vCPUs (AMD EPYC).", "PBEsol+U relaxation (16 atoms, 60 k-points, spin-polarised, 10 steps): 26 s on 16 vCPUs (AMD EPYC).", "PBEsol+U single point with band energies, 2 runs (16 atoms, 225 k-points, spin-polarised): 21 s (bands at 20 k-points) and 26 s (bands at 90 k-points) on 16 vCPUs (AMD EPYC).", "PBEsol+U DFPT Γ-point phonons, permittivity and Born charges with their ground state (16 atoms, 135 k-points, 240-point k-mesh for the field's response in a reduced basis, spin-polarised): 63 min on 16 vCPUs (AMD EPYC).", "Together these used 125 vCPU-hours."]}}